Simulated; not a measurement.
{"formula": "Sr2ScPd4Sn3", "space_group": "P-4m2", "property": "orbital make-up of the electronic states", "method": {"name": "r²SCAN, with Löwdin's projections of the states", "program": "our DFT code", "known_error": "In our tests on 61 crystals, our DFT code and VASP agreed within 0.05 eV on a centre and 1 point on a share nine times in ten, but another choice of orbitals often changes a share by 10 to 60% of itself, and typically moves a centre by 0.1 eV, or by 0.3 for an early metal's d and 0.7 for a metal's p."}, "notes": ["Our DFT code projects the states on free atoms' orbitals, made orthogonal by Löwdin's method, and our own script averages over energy, so counts and shares are approximate.", "A shell's centre is the mean energy of the middle 80% of its filled states, over all its element's atoms, and its marks are the means around their 10% and 90% points. Its count includes its share of the bonds, so a formally empty shell has one too.", "Energies are from the Fermi level, and states are counted down to −12 eV, or −17 for Sc 3d, Sn 5s and Sn 5p. A shell may have gaps between its marks, so its centre is a mean and needn't be a level. Weight in a distant band can pull a mark far out, and the centre too.", "Densities of states are of both spins, and are converged to about 5%, except beside narrow peaks and in dips. Those at the Fermi level are averaged over about 0.1 eV, so beside a steep edge they take in its tail.", "The rest of the states lies in shells that aren't named, such as most elements' outer s, or in no orbital, as between the atoms. Most metals' empty p shells aren't projected on, so their neighbours' counts and shares take in part of that weight.", "The empty d shell of Sr is projected on for the shares, and not for the counts.", "The d shells of Sr and Sc are wide enough to take in part of the neighbours' states, so their weight in the filled states and at the Fermi level can be too high.", "These states are calculated without spin–orbit coupling, which would split Sn 5p."], "values": {"filled_shells": {"Sc 3d": {"electrons_per_atom": 1.7, "centre_eV": -2.02, "lower_mark_eV": -4.6, "upper_mark_eV": -0.2}, "Pd 4d": {"electrons_per_atom": 9.4, "centre_eV": -3.3, "lower_mark_eV": -4.3, "upper_mark_eV": -2.1}, "Sn 5s": {"electrons_per_atom": 1.5, "centre_eV": -7.61, "lower_mark_eV": -8.7, "upper_mark_eV": -2.4}, "Sn 5p": {"electrons_per_atom": 3.1, "centre_eV": -2.6, "lower_mark_eV": -4.6, "upper_mark_eV": -0.4}}, "states_at_the_fermi_level_per_eV_per_atom": 0.46, "mean_states_per_eV_per_atom_in_ranges_from_the_fermi_level": {"−1.5 to 0 eV": 0.51, "−0.3 to 0 eV": 0.59, "0 to 0.3 eV": 0.48, "0 to 1.5 eV": 0.52}, "shares_at_the_fermi_level_percent": {"Sn 5p": 35, "Sr 4d": 18, "Pd 4d": 18, "Sc 3d": 15, "Sn 5s": 2, "the rest": 12}, "states_at_the_fermi_level_per_eV_per_atom_of_its_element": {"Sr 4d": 0.41, "Sc 3d": 0.67, "Pd 4d": 0.2, "Sn 5s": 0.037, "Sn 5p": 0.53}}, "structure": {"cell": {"a": 4.562, "c": 11.13}, "sites": [["Sr", "2g", 0, 0.5, 0.2621], ["Sc", "1a", 0, 0, 0], ["Pd", "1c", 0.5, 0.5, 0.5], ["Pd", "1d", 0, 0, 0.5], ["Pd", "2g", 0, 0.5, 0.8626], ["Sn", "1b", 0.5, 0.5, 0], ["Sn", "2g", 0, 0.5, 0.624]], "relaxed_in": "r²SCAN", "starting_structure": "a calculated one from the Alexandria database"}, "ground_state": {"method": "r²SCAN", "program": "our DFT code", "energy_above_hull_meV_per_atom": 48, "magnetic_order": "none"}, "notes_on_the_results": {"notes": ["Within 1.5 eV of the Fermi level the density of states, per eV and atom and averaged over about 0.1 eV, is highest (0.68) at −0.25 eV. Within 1.5 eV of the Fermi level it is lowest (0.28) at the lower end of that range."]}, "run_times": {"this_property": ["Our DFT code, r²SCAN single point with density of states, 2 runs (10 atoms, 256 k-points, 1,350-point k-mesh for the density of states): 40 to 45 s each on 16 vCPUs (AMD EPYC).", "Of these, the runs added for the analysis of the shells (methods run: r²SCAN) used 12 vCPU-minutes.", "Of these, the runs added for the analysis of the Fermi level (methods run: r²SCAN) used 11 vCPU-minutes.", "A calculation may also rest on runs that weren't added for it."]}}